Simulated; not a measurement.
{"formula": "LaMn6As4", "space_group": "P-6m2", "property": "electric field gradients and quadrupole couplings", "method": {"name": "r²SCAN", "program": "dft", "known_error": "In our tests on 74 crystals, none a known magnet or with a U, 83 quadrupole couplings lay typically 10% from the measured ones, but small ones can be far off, and in four salts with nearly degenerate d orbitals Fe's Mössbauer splittings were mostly 1.6 to 3 times too large."}, "notes": ["The gradients are for atoms at rest. Vzz is the tensor's principal value of largest size. A coupling is the size of eQVzz/h, for the isotope's tabulated quadrupole moment Q (Stone, IAEA, INDC(NDS)-0833, 2021). A site's number counts its element's sites in the structure's order.", "The remaining notes are on the crystal's structure and ground state.", "r²SCAN can give a metal moments that are too large, or that the real one lacks, and can choose the wrong order.", "r²SCAN's large moments on Mn made several metals' volumes over 5% too large in our tests."], "caution": "Some of these results are doubtful; see the notes after them.", "structure": {"cell": {"a": 7.537, "c": 3.919}, "sites": [["La", "1a", 0, 0, 0], ["Mn", "3j", 0.5378, 0.4622, 0], ["Mn", "3k", 0.2071, 0.7929, 0.5], ["As", "1c", "1/3", "2/3", 0], ["As", "3k", 0.8195, 0.1805, 0.5]], "relaxed_in": "r²SCAN", "starting_structure": "a guess, made by putting other elements into a known structure and scaling its cell"}, "values": {"sites": {"La": {"Vzz_1e21_V_per_m2": -6.66, "asymmetry": 0.01, "isotope": "139La", "quadrupole_coupling_size_MHz": 33.2, "highest_NQR_line_MHz": 7.11}, "Mn1": {"Vzz_1e21_V_per_m2": 1.12, "asymmetry": 0.09, "isotope": "55Mn", "quadrupole_coupling_size_MHz": 8.96, "highest_NQR_line_MHz": 2.68}, "Mn2": {"Vzz_1e21_V_per_m2": -2.39, "asymmetry": 0.75, "isotope": "55Mn", "quadrupole_coupling_size_MHz": 19.1, "highest_NQR_line_MHz": 5.26}, "As1": {"Vzz_1e21_V_per_m2": -4.57, "asymmetry": 0.77, "Vzz_axis": "along c", "isotope": "75As", "quadrupole_coupling_size_MHz": 34.4, "highest_NQR_line_MHz": 18.8}, "As2": {"Vzz_1e21_V_per_m2": -5.39, "asymmetry": 0.63, "Vzz_axis": "at right angles to c", "isotope": "75As", "quadrupole_coupling_size_MHz": 40.6, "highest_NQR_line_MHz": 21.6}}}, "ground_state": {"method": "r²SCAN", "program": "dft", "energy_above_hull_meV_per_atom": 94, "magnetic_order": "ferrimagnetic"}, "notes_on_the_results": {"notes": ["By Löwdin's projections, As1's p orbital along the axis of Vzz holds 1.45 electrons, and the two across it 1.43 each on average; As2's p orbital along the axis of Vzz holds 1.37 electrons, and the two across it 1.39 each on average. These counts move charge from anions to cations, so they compare only between sites with like neighbours, and to about 0.03 electron. In our tests an imbalance of under 0.2 electron followed the gradient poorly.", "At La, Mn1 and Mn2, a coarser mesh of k-points may change the gradient by up to a quarter, or by 0.04 × 10²¹ V/m² where it is small.", "The gradients are those of the magnetic state, whose order, uneven filling of the orbitals or slight distortion can give a site a gradient or an asymmetry that the structure's symmetry forbids. Where it makes a site's atoms differ, the largest is given. Vzz runs from −5.39 to −4.06 at As2, from −0.74 to +1.12 at Mn1 and from −2.39 to −1.78 at Mn2. An NQR line leaves out the hyperfine field of that order, which would split it.", "The remaining notes are on the crystal's structure and ground state.", "A non-collinear magnetic order, of which none was calculated, is likely to be lower.", "In its magnetic order, a distortion strains the crystal by up to 0.4% and shifts atoms by up to 0.03 Å, which is averaged out in the structure that is given."]}, "run_times": {"this_property": ["r²SCAN single point with electric field gradients, 2 runs (11 atoms, spin-polarised): 63 s (480 k-points) and 2.1 min (960 k-points) on 16 vCPUs (AMD EPYC).", "r²SCAN single point (11 atoms, 480 k-points, spin-polarised): 72 s on 16 vCPUs (AMD EPYC).", "Together these used 70 vCPU-minutes."]}}